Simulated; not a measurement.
{"series": "Knocking atoms off GaN(10-10), with one NH₂ on each top Ga and one H on each top N, along the normal", "what_changes": "the kicked atoms", "about": "These values are gathered from the members' own records, and the series may have further members that aren't given here. A pair of members is compared in the methods that have both. The methods disagree on it if two put it in opposite orders, each by more than any stated margin, and it's otherwise too close to tell if one is within that margin. Signs are counted likewise. A percentage is null where the mean size is within the margin. Agreement between methods doesn't show that they're right.", "quantities": [{"quantity": "the least kick that takes it off, in eV", "methods_and_checks": ["Molecular dynamics in r²SCAN in VASP, on few k-points, with each threshold found to within 3%. Where surfaces are compared, each has one site, chosen for its few bonds to the host, and beside a foreign atom if any is. It needn't be the easiest site. A group's atoms all get the same velocity, and the threshold for a recoil of just one of them could be quite different. A sample was searched again in other functionals. Three thresholds in r²SCAN were checked against electron-beam damage. A threshold's largest part is the energy to free an atom, which was checked by 24 elements' cohesive energies, without zero-point or spin–orbit terms. In r²SCAN those are a mean of 0.36 eV (6%) off, and the differences between elements 0.51 eV (25%), of which 94% have the right sign. The three thresholds meet the marks that were set beforehand, and those differences miss theirs, of 20%. Neither check has a surface of this sort, so it's unchecked."], "members": [{"member": "Ga(NH₂) from atom 84, with 3 bonds to N", "note": "Its own record lists doubts.", "r²SCAN": 12.3}, {"member": "NH₂ from atom 96, with 1 bond to Ga", "r²SCAN": 4.07}]}, {"quantity": "the frozen removal energy, in eV", "methods_and_checks": ["In VASP, on few k-points. The energy to take the kicked atoms far away with every atom frozen, theirs and the slab's, as single points on the r²SCAN structure. The slab and the free atoms are each neutral, and each the lowest that a few starting spins led to. The other methods start from r²SCAN's electronic states, and only rVV10 has long-range dispersion. Nothing relaxes, so it's more than a desorption energy. It can't be measured."], "members": [{"member": "Ga(NH₂) from atom 84, with 3 bonds to N", "note": "Its own record lists doubts.", "r²SCAN": 7.41, "r²SCAN+rVV10": 7.8, "PBEsol": 7.49, "RPBE": 5.83, "HSE06": 7.53}, {"member": "NH₂ from atom 96, with 1 bond to Ga", "r²SCAN": 3.87, "r²SCAN+rVV10": 4.0, "PBEsol": 4.24, "RPBE": 3.46, "HSE06": 3.92}], "agreement": {"margin": 0.1, "all methods": {"on_each_member's_sign": {"agree": 2, "disagree": 0}, "on_each_pair's_order": {"agree": 1, "disagree": 0}}, "r²SCAN+rVV10 against r²SCAN": {"on_each_member's_sign": {"agree": 2, "disagree": 0}, "on_each_pair's_order": {"agree": 1, "disagree": 0}, "mean_difference": 0.26, "mean_absolute_difference_as_percent_of_the_mean_size": 4.6, "mean_absolute_difference_in_changes_between_members_as_percent_of_their_mean_size": 7.3}, "PBEsol against r²SCAN": {"on_each_member's_sign": {"agree": 2, "disagree": 0}, "on_each_pair's_order": {"agree": 1, "disagree": 0}, "mean_difference": 0.225, "mean_absolute_difference_as_percent_of_the_mean_size": 4.0, "mean_absolute_difference_in_changes_between_members_as_percent_of_their_mean_size": 8.2}, "RPBE against r²SCAN": {"on_each_member's_sign": {"agree": 2, "disagree": 0}, "on_each_pair's_order": {"agree": 1, "disagree": 0}, "mean_difference": -0.995, "mean_absolute_difference_as_percent_of_the_mean_size": 17.6, "mean_absolute_difference_in_changes_between_members_as_percent_of_their_mean_size": 33.1}, "HSE06 against r²SCAN": {"on_each_member's_sign": {"agree": 2, "disagree": 0}, "on_each_pair's_order": {"agree": 1, "disagree": 0}, "mean_difference": 0.085, "mean_absolute_difference_as_percent_of_the_mean_size": 1.5, "mean_absolute_difference_in_changes_between_members_as_percent_of_their_mean_size": 2.0}}}]}